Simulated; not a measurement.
{"formula": "Bi6MgNb3O18", "space_group": "P1", "property": "band gap and magnetic moments under pressure", "method": {"name": "r²SCAN, from cells of slightly less and more volume with the shape and atoms relaxed, at 0 K", "program": "dft", "known_error": "In our tests of r²SCAN on nine mostly stiff crystals without moments, the gap's dE/d ln V was on average 1.0 eV from the measured one and its dE/dP 7 meV per GPa, though a soft crystal's error per GPa can be many times that, and those tests say nothing of a magnet's slopes."}, "notes": ["The slopes leave out spin–orbit coupling, which can change them.", "The remaining notes are on the crystal's structure and ground state.", "r²SCAN can choose the wrong magnetic order, or give one to a crystal that really has none."], "caution": "The crystal's structure or ground state is in some doubt; see the notes after the results.", "values": {"gap_slope_with_pressure_meV_per_GPa": -50.4, "gap_slope_with_log_volume_eV": 3.52, "least_direct_gap_slope_with_log_volume_eV": 2.62, "log_moment_slope_with_log_volume": null, "hydrostatic_bulk_modulus_GPa": 69.8}, "structure": {"cell": {"a": 5.419, "b": 5.507, "c": 13.266, "alpha": 90.53, "beta": 101.63, "gamma": 89.78}, "sites": [["Bi", "1a", 0, 0, 0], ["Bi", "1a", 0.0309, 0.5197, 0.196], ["Bi", "1a", 0.2471, 0.5107, 0.623], ["Bi", "1a", 0.4319, 0.4578, 0.9973], ["Bi", "1a", 0.5773, 0.9964, 0.1995], ["Bi", "1a", 0.7494, 0.0205, 0.6192], ["Mg", "1a", 0.332, 0.072, 0.7781], ["Nb", "1a", 0.1611, 0.0618, 0.434], ["Nb", "1a", 0.6564, 0.5651, 0.4313], ["Nb", "1a", 0.8243, 0.5766, 0.7821], ["O", "1a", 0.0106, 0.3143, 0.7251], ["O", "1a", 0.0915, 0.7856, 0.7218], ["O", "1a", 0.2338, 0.2763, 0.103], ["O", "1a", 0.2595, 0.7697, 0.1037], ["O", "1a", 0.3262, 0.0966, 0.9266], ["O", "1a", 0.3262, 0.1236, 0.6029], ["O", "1a", 0.3715, 0.3675, 0.4244], ["O", "1a", 0.4616, 0.8784, 0.4325], ["O", "1a", 0.5168, 0.4064, 0.7727], ["O", "1a", 0.6661, 0.8966, 0.7709], ["O", "1a", 0.6373, 0.6094, 0.6006], ["O", "1a", 0.6685, 0.5882, 0.2958], ["O", "1a", 0.7396, 0.2764, 0.1077], ["O", "1a", 0.7705, 0.7749, 0.1086], ["O", "1a", 0.9125, 0.3148, 0.479], ["O", "1a", 0.977, 0.8007, 0.4851], ["O", "1a", 0.968, 0.5688, 0.9189], ["O", "1a", 1.0097, 0.055, 0.2988]], "relaxed_in": "r²SCAN", "starting_structure": "a guess, made by putting other elements into another crystal's structure, and relaxing or resizing it with learned potentials"}, "ground_state": {"method": "r²SCAN", "program": "dft", "energy_above_hull_meV_per_atom": 24, "band_gap_eV": 0.28, "band_gap_with_spin_orbit_eV": 0.36, "magnetic_order": "ferromagnetic", "kind_of_order_is_decided_in_this_method": false}, "notes_on_the_results": {"notes": ["With 1% less and more volume (steps of 0.01 in ln V), and the shape and atoms relaxed, in the same magnetic order, the pressure changes by +0.73 and −0.67 GPa, which is a bulk modulus of 69.8 GPa. Each 1% of volume changes a by 0.23%, b by 0.36% and c by 0.41%, and the angles too.", "The r²SCAN gap changes by −37 meV when squeezed and by +33 meV when stretched, so dE/d ln V is 3.52 eV and dE/dP is −50.4 meV per GPa.", "The least direct gap changes by −27 meV when squeezed and by +25 meV when stretched, so its dE/d ln V is 2.62 eV and its dE/dP is −37.5 meV per GPa.", "The moments are too weak for a slope, at 0.042 μB per atom. From the squeezed cell to the stretched one, the integral of the spin density's size is 0.042, 0.042 and 0.042 μB per atom.", "The remaining notes are on the crystal's structure and ground state.", "The magnetic order is undecided, since the lowest states are too close to rank with confidence.", "In r²SCAN, a gap as narrow as this crystal's is often half the real one, or less."]}, "run_times": {"this_property": ["r²SCAN relaxation in a fixed cell, 9 runs (28 atoms, 112 k-points, spin-polarised): from 4.2 min (4 steps) to 13 min (9 steps) on 16 vCPUs (Intel Xeon), summing to 57 min.", "r²SCAN single point with band energies, 3 runs (28 atoms, 112 k-points, bands at 186 k-points, spin-polarised): 2.2 to 2.8 min each on 16 vCPUs (Intel Xeon), summing to 7.2 min.", "Together these used 17 vCPU-hours."]}}